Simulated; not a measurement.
{"formula": "Fr2MnCl5", "space_group": "I4mm", "property": "magnetic ground state among collinear orders", "method": {"name": "r²SCAN+U+rVV10 (U = 1.7 eV on Mn)", "program": "dft", "known_error": "On oxides and halides with a U in our tests, it told rightly whether a magnet has a net moment or is an antiferromagnet in 158 of 184, missed measured ordered moments by 0.3 μB on average, and gave an order to 10 of 11 that really have none."}, "notes": ["The moments are spins alone, and a site's is that within a sphere whose radius is about 0.4 of its atom's shortest bond.", "A label such as Cl1 counts that element's sites, in the structure's order.", "The values with spin–orbit coupling rest on a further run, with no atom moved and the spins started along c. All the others leave it out.", "Nearly all the compounds of Fr from which the hull is built are copies of like elements' compounds, so a missing competing phase is likelier than usual.", "In our tests on five chlorides and bromides, the gap in r²SCAN with a U was up to 1.5 eV too narrow."], "caution": "Some of these results are doubtful; see the notes after them.", "structure": {"cell": {"a": 7.339, "c": 10.154}, "sites": [["Fr", "4b", 0, 0.5, 0], ["Mn", "2a", 0, 0, 0.2179], ["Cl", "2a", 0, 0, 0.9833], ["Cl", "8c", 0.2192, 0.2192, 0.2539]], "relaxed_in": "r²SCAN+U+rVV10 (U = 1.7 eV on Mn)", "starting_structure": "a guess, made by putting other elements into another crystal's structure, with its cell estimated from like compounds, by learned potentials and a fit to DFT's volumes"}, "values": {"magnetic_order": "ferromagnetic", "kind_of_order_is_decided_in_this_method": true, "net_moment_μB_per_formula_unit": 4.0, "magnetisation_T": 0.17, "site_moments_μB": {"Mn": 3.72, "Cl1": 0.07, "Cl2": -0.04}, "with_spin_orbit": {"sizes_of_spin_moments_μB": {"Mn": 3.72}, "net_spin_moment_μB_per_formula_unit": 4.0}, "without_it_on_the_same_k_points": {"sizes_of_spin_moments_μB": {"Mn": 3.72}, "net_spin_moment_μB_per_formula_unit": 4.0}, "list_of_orders": [{"order": "parallel spins", "energy_meV_per_magnetic_atom": 0}, {"order": "spins opposed in half of the Mn–Mn pairs at 7.26 Å and all at 7.34 Å", "energy_meV_per_magnetic_atom": 3.1}, {"order": "spins opposed in half of the Mn–Mn pairs at 7.26 Å and half at 7.34 Å", "energy_meV_per_magnetic_atom": 3.1}, {"order": "spins opposed in half of the Mn–Mn pairs at 7.26 Å and none at 7.34 Å", "energy_meV_per_magnetic_atom": 3.2}, {"order": "spins opposed in all of the Mn–Mn pairs at 7.26 Å and none at 7.34 Å", "energy_meV_per_magnetic_atom": 6.3}]}, "ground_state": {"method": "r²SCAN+U+rVV10", "program": "dft", "energy_above_hull_meV_per_atom": 23}, "notes_on_the_results": {"notes": ["By their coarse meshes of k-points, the list's energies can be several meV off.", "This is the lowest state found from five collinear starts. The list's distances and energies, per Mn, are from rougher runs with fewer k-points, on the structure relaxed from parallel spins. With the full k-points, and relaxed only where that promised a gain, the best other state lies 3.1 meV per Mn higher.", "The electrons with a U may settle in several states, and this is the lowest that a search found in this cell."]}}